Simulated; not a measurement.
{"formula": "Nb4C3", "space_group": "R3m", "property": "orbital make-up of the electronic states", "method": {"name": "r²SCAN, with Löwdin's projections of the states", "program": "our DFT code", "known_error": "In our tests on 61 crystals, our DFT code and VASP agreed within 0.05 eV on a centre and 1 point on a share nine times in ten, but another choice of orbitals often changes a share by 10 to 60% of itself, and typically moves a centre by 0.1 eV, or by 0.3 for an early metal's d and 0.7 for a metal's p."}, "notes": ["Our DFT code projects the states on free atoms' orbitals, made orthogonal by Löwdin's method, and our own script averages over energy, so counts and shares are approximate.", "A shell's centre is the mean energy of the middle 80% of its filled states, over all its element's atoms, and its marks are the means around their 10% and 90% points. Its count includes its share of the bonds, so a formally empty shell has one too.", "Energies are from the Fermi level, and states are counted down to −17 eV. A shell may have gaps between its marks, so its centre is a mean and needn't be a level. Weight in a distant band can pull a mark far out, and the centre too.", "Densities of states are of both spins, and are converged to about 5%, except beside narrow peaks and in dips. Those at the Fermi level are averaged over about 0.1 eV, so beside a steep edge they take in its tail.", "The rest of the states lies in shells that aren't named, such as most elements' outer s, or in no orbital, as between the atoms. Most metals' empty p shells aren't projected on, so their neighbours' counts and shares take in part of that weight."], "caution": "The crystal's structure or ground state is in some doubt; see the notes after the results.", "values": {"filled_shells": {"Nb 4d": {"electrons_per_atom": 3.9, "centre_eV": -3.46, "lower_mark_eV": null, "upper_mark_eV": -0.6}, "C 2p": {"electrons_per_atom": 3.2, "centre_eV": -4.37, "lower_mark_eV": -6.0, "upper_mark_eV": -2.0}}, "states_at_the_fermi_level_per_eV_per_atom": 0.36, "mean_states_per_eV_per_atom_in_ranges_from_the_fermi_level": {"−1.5 to 0 eV": 0.41, "−0.3 to 0 eV": 0.45, "0 to 0.3 eV": 0.29, "0 to 1.5 eV": 0.42}, "shares_at_the_fermi_level_percent": {"Nb 4d": 76, "C 2p": 18, "the rest": 6}, "states_at_the_fermi_level_per_eV_per_atom_of_its_element": {"Nb 4d": 0.49, "C 2p": 0.15}}, "structure": {"cell": {"a": 3.14, "c": 30.751}, "sites": [["Nb", "3a", 0, 0, 0], ["Nb", "3a", 0, 0, 0.1646], ["Nb", "3a", 0, 0, 0.416], ["Nb", "3a", 0, 0, 0.5853], ["C", "3a", 0, 0, 0.2939], ["C", "3a", 0, 0, 0.7867], ["C", "3a", 0, 0, 0.8756]], "relaxed_in": "r²SCAN", "starting_structure": "a calculated one from the Materials Project"}, "ground_state": {"method": "r²SCAN", "program": "our DFT code", "energy_above_hull_meV_per_atom": 84, "magnetic_order": "none"}, "notes_on_the_results": {"notes": ["Part of Nb 4d lies far down, among the s bands, which pull its lower mark down to −8.7 eV, so that isn't given as a value.", "Within 1.5 eV of the Fermi level the density of states, per eV and atom and averaged over about 0.1 eV, is highest (0.59) at −0.45 eV. It stays above half of that from −1.18 to +0.13 eV. Within 1.5 eV of the Fermi level it is lowest (0.091) at −1.35 eV.", "The remaining notes are on the crystal's structure and ground state.", "Another structure of this formula, one from the Materials Project in space group R-3m, lies 32 meV per atom below the crystal."]}, "run_times": {"this_property": ["Our DFT code, r²SCAN single point with density of states (7 atoms, 13×13×13 k-mesh, 24×24×24 k-mesh for the density of states): 42 s on 16 vCPUs (AMD EPYC)."]}}